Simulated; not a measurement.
{"formula": "AgCuTiS3", "space_group": "P2_1/m", "property": "effective masses", "method": {"name": "r²SCAN without spin–orbit coupling or phonons, as the bare bands' conductivity masses, averaged over each edge's carriers at 300 K", "program": "The DFT code and BoltzTraP2 26.3.1"}, "notes": ["A carrier's mass is the harmonic mean over directions.", "The distance to the next band is the least at one k-point, among the states within 0.1 eV of the edge.", "Coordinates of k are in the reciprocal axes of the conventional cell.", "The remaining notes are on the crystal's structure and ground state.", "r²SCAN puts Cu's and Ag's filled d levels too high, so such a compound's gap is typically 0.6 to 1.1 eV too narrow, and can close."], "caution": "Some of these results are doubtful; see the notes after them.", "values": {"electron_mass_mₑ": 1.7, "electron_masses_by_direction_mₑ": {"along b": 0.72, "at 12° from c": 2.7, "at 12° from the normal to the bc plane": 26}, "electron_density_of_states_mass_mₑ": 3.7, "effective_density_of_conduction_states_at_300_K_per_cm3": 1.8e+20, "conduction_bottom_at": "zone-boundary point k = (0.5, 0, −0.5)", "distance_to_the_next_conduction_band_eV": 0.08, "hole_mass_mₑ": 0.77, "hole_masses_by_direction_mₑ": {"along b": 0.36, "at 14° from a": 1.7, "at 14° from the normal to the ab plane": 1.8}, "hole_density_of_states_mass_mₑ": 1.0, "effective_density_of_valence_states_at_300_K_per_cm3": 2.5e+19, "valence_top_at": "zone-boundary point k = (0.5, 0, −0.5)", "distance_to_the_next_valence_band_eV": 0.52}, "structure": {"cell": {"a": 7.037, "b": 3.552, "c": 9.198, "beta": 107.45}, "sites": [["Ag", "2e", 0.1257, 0.25, 0.129], ["Cu", "2e", 0.8728, 0.25, 0.4253], ["Ti", "2e", 0.352, 0.25, 0.8056], ["S", "2e", 0.0031, 0.25, 0.6892], ["S", "2e", 0.5411, 0.25, 0.326], ["S", "2e", 0.6933, 0.25, 1.0071]], "relaxed_in": "r²SCAN", "starting_structure": "a calculated one from the Alexandria database"}, "ground_state": {"method": "r²SCAN", "program": "dft", "energy_above_hull_meV_per_atom": 40, "magnetic_order": "none"}, "notes_on_the_results": {"notes": ["The gap of these bands, 0.35 eV, is well under HSE06's with spin–orbit coupling, 0.99, so their edges may be other states than the real ones, or have other shapes."], "on_the_method": {"known_error": "These bands' gap is far from HSE06's, which our tests don't cover, and a light band's mass can then be off by a factor of two or more."}}, "run_times": {"this_property": ["r²SCAN single point with band energies, 5 runs (12 atoms, 120 k-points): from 9 s (bands at 72 k-points) to 15 s (bands at 320 k-points) on 16 vCPUs (AMD EPYC), summing to 63 s.", "r²SCAN single point with band energies (12 atoms, 120 k-points, bands at 1 k-point): 13 s on 4 vCPUs (AMD EPYC).", "BoltzTraP2, band interpolation and Boltzmann transport (12 atoms, 6 bands, 579 irreducible k-points): 8 s on 4 vCPUs (AMD EPYC).", "Together these used 18 vCPU-minutes."]}}